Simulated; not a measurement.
{"title": "On fluorinated wurtzite ZnO(10-10), with 11.9 F per nm², B(NMe₂)₃ hands one NMe₂ to one Zn atom, and leaves with one of the surface's halogen atoms", "sort": "barrier of a ligand exchange", "process": "A model of a step in thermal atomic layer etching. Materials and reagents are varied systematically, so this pair needn't be a known or workable etch.", "equation": "F* + B(NMe₂)₃ → NMe₂* + BF(NMe₂)₂", "notation": "A star marks what is bound to the surface. Each gas is the one written molecule, though some would condense or form dimers, as those of Al and Ga do strongly. NMe₂ is dimethylamide.", "surface": "fluorinated wurtzite ZnO(10-10), with 11.9 F per nm². The reacting atom is one of the top Zn atoms, chosen for its bonds to F. It starts with 4 F and 1 O as neighbours, of which no F is terminal. Only paths that hand the ligand to that atom were searched.", "series": [{"series": "On fluorides and fluorinated surfaces, B(NMe₂)₃ hands one NMe₂ to a metal atom, and leaves with one of the surface's halogen atoms", "what_changes": "the surface", "here": "fluorinated wurtzite ZnO(10-10), with 11.9 F per nm²"}, {"series": "On fluorinated wurtzite ZnO(10-10), with 11.9 F per nm², a reagent hands one NMe₂ to one Zn atom, and leaves with one of the surface's halogen atoms", "what_changes": "the reagent", "here": "B(NMe₂)₃"}, {"series": "On fluorinated wurtzite ZnO(10-10), with 11.9 F per nm², M(NMe₂)₃ hands one NMe₂ to one Zn atom, and leaves with one of the surface's halogen atoms", "what_changes": "the central atom M", "here": "B"}, {"series": "On fluorinated wurtzite ZnO(10-10), with 11.9 F per nm², BL₃ hands one L to one Zn atom, and leaves with one of the surface's halogen atoms", "what_changes": "the ligand L", "here": "NMe₂"}], "method": {"slab": "The slab was cut from the bulk crystal, with 4 bilayers, of which the lowest 2 are held. Some of the top layer's O were each exchanged for two F, at places that were sought with the learned potential PET-MAD and ranked in r²SCAN+rVV10. That layer is an oxyfluoride, with about a quarter of the F below the surface. Its back has the same ending, which is held too. For this record DFT relaxed all but the 72 held atoms of the slab's 144 (Zn₆₄O₄₈F₃₂), in a periodic cell of 12.23 by 12.23 Å at 116° (1.34 nm²) that is 30 Å high.", "dft": "Plane-wave PAW DFT, with a cutoff of 570 eV (around which the plane waves fade out), the Γ point alone, Gaussian smearing of 0.02 eV and a dipole correction. Each gas is one molecule in a box, at the same cutoff. Structures were converged on r²SCAN+rVV10's own forces, to 0.03 eV/Å unless a doubt says otherwise, by our optimiser, in which a learned potential only chooses the next point. Each energy is then a single point with a search for lower electronic states, magnetic ones included. The values in HSE06-D3(BJ), rev-vdW-DF2 and RPBE are such single points on r²SCAN+rVV10's structures, and not those methods' own minima or saddles. RPBE has no dispersion term, so can put a state that dispersion binds, as it does a large adsorbed molecule, far too high.", "search": "Paths were searched with the potential PET-MAD (PET-MAD-S 1.6, learned from r²SCAN without spin), with D3(BJ) added. From 48 choices of reacting atoms it relaxed 212 poses with the bonds half made, tried to climb from 35 of them to saddles, and drove the bonds from 20 other starts, and found 19 paths, repeats included. The choices were of these sorts: B goes to a bridging F of the same Zn atom; B goes to a bridging F that isn't bonded to that Zn atom. 3 of the lowest paths were then tried in DFT. The record gives one that runs downhill from the gas if there is one, and otherwise the lowest, preferring those without side reactions. Each saddle has a negative curvature in DFT, and was followed down on both sides. A lower path, or another reaction altogether, may exist. Any barrier between the gas and the path's start wasn't searched for in DFT. Where a path's products lie above its saddle, it was ranked mostly by their energy in the potential. The potential also searched for deeper bound states, from about 30 starts in which the ligand had already passed. In r²SCAN+rVV10, none had a rise to the products over 0.1 eV above the path's largest.", "zero_point_terms": "They are harmonic, from the vibrations of 19 atoms at and around the reacting bonds, with all the others held. None is given for a value whose free molecule isn't wholly among those atoms.", "warnings": "The optimiser's points go through the program's interface for dynamics, which can warn of a trajectory's energy whenever the search jumps to an unrelated structure. A real change of electronic state at a given structure shows against its single point, and is then listed as a doubt."}, "known_errors": ["This sort missed our check against the temperatures at which chlorosilanes begin to exchange Cl for F on fluoride powders, which tests only an order. Over 14 cases, the path's highest point over the free reagent in r²SCAN+rVV10 put 16 of 22 like pairs (73%) in the measured order, where the mark was 75% and chance gives 50%. No other reagent or sort of surface was tested. Si(CH₃)₄, which doesn't react, lay above SiCl₄ on 5 of the 5 fluorides that have both values, where the mark was 5 of 6. No single step's measured barrier was found.", "A search with twice the effort and another seed led DFT to a highest saddle or a product over 0.1 eV lower in 8 of 28 repeated cases (by up to 1.19 eV), and to another sort of outcome in 3. On bare oxides alone, it found a lower one in 4 of 7. A finer k-mesh changed 14 cases' energies by 0.003 eV on average (0.4% of their mean size), and by at most 0.01.", "Molecules and crystals passed our check of the changes between like cases, against measured or tabulated enthalpies, which include the vibrations that these energies lack. r²SCAN+rVV10's mean errors, with their shares of the enthalpies' mean size, were 0.17 eV (5%) for 19 sublimations of halides, 0.10 eV (9%) for 13 gaseous dimers and adducts, 0.31 eV (33%) for 9 gas reactions that each exchange two to four F for Cl (half of it from InF₃ alone) and 0.33 eV (35%) for 4 reactions that form gaseous acetylacetonates. In the first two groups its values mostly lie above the enthalpies. On r²SCAN+rVV10's structures the four shares were 4, 8, 50 and 52% in HSE06-D3(BJ); 11, 10, 39 and 46% in rev-vdW-DF2; 43, 42, 41 and 53% in RPBE; 4, 5, 35 and 24% in ωB97M-V.", "Energies are electronic ones, extrapolated to no smearing, with no zero-point, thermal or entropy terms and no spin–orbit coupling. They hold for this slab and coverage, and the slab's size wasn't varied for this case."], "doubts": ["Some of these results are doubtful; see the notes after them."], "reacting_bonds": {"site_and_mechanism": "B goes to a bridging F of the same Zn atom", "bonds_to_form": ["N155–Zn131", "B145–F144"], "bonds_to_break": ["B145–N155"], "bonds_free_to_break_or_stay": ["F144–Zn131"]}, "outcome": "Two saddles were found on the path. The step's largest rise is from the path's end to the products apart.", "values": [{"quantity": "barrier", "definition": "The energy of saddle 2 less that of the adsorbed complex. It's the path's largest rise from a minimum to a later saddle. The path itself starts 0.19 eV above the latter, and no barrier between those two was calculated.", "eV": {"r²SCAN+rVV10": 0.91, "HSE06-D3(BJ)": 0.95, "rev-vdW-DF2": 1.13, "RPBE": 1.76}, "agreement": "The slab's 3 methods with dispersion span 0.22 eV, or 24% of r²SCAN+rVV10's value.", "zero_point_term_to_add_eV": {"r²SCAN+rVV10": 0.0}}, {"quantity": "saddle's energy from the gas", "definition": "The energy of saddle 2 less that of the reactants apart. It's negative where the saddle lies below the gas's level.", "eV": {"r²SCAN+rVV10": -0.04, "HSE06-D3(BJ)": 0.32, "rev-vdW-DF2": 0.21, "RPBE": 2.01}, "agreement": "The slab's 3 methods with dispersion disagree on the sign, and span 0.36 eV. RPBE, without dispersion, has the opposite sign to r²SCAN+rVV10."}, {"quantity": "reverse barrier", "definition": "The energy of saddle 2 less that of the path's end. It's the largest such rise on the way back from the path's end.", "eV": {"r²SCAN+rVV10": 1.09, "HSE06-D3(BJ)": 1.23, "rev-vdW-DF2": 1.08, "RPBE": 1.41}, "agreement": "The slab's 3 methods with dispersion span 0.15 eV, or 14% of r²SCAN+rVV10's value.", "zero_point_term_to_add_eV": {"r²SCAN+rVV10": -0.05}}, {"quantity": "largest rise", "definition": "Each method's own largest rise from one state to a later one, between the reactants and the products, among the states that it calculated. In r²SCAN+rVV10 it's from the path's end to the products apart.", "eV": {"r²SCAN+rVV10": 1.21, "HSE06-D3(BJ)": 1.12, "rev-vdW-DF2": 1.13, "RPBE": 2.01}, "agreement": "The slab's 3 methods with dispersion span 0.09 eV, or 7% of r²SCAN+rVV10's value."}, {"quantity": "adsorption energy", "definition": "The energy of the adsorbed complex less that of the reactants apart. It's negative where the gas binds, before it reacts. Only places near the reacting sites were searched.", "eV": {"r²SCAN+rVV10": -0.94, "HSE06-D3(BJ)": -0.63, "rev-vdW-DF2": -0.92, "RPBE": 0.25}, "agreement": "The slab's 3 methods with dispersion agree on the sign, and span 0.31 eV, or 33% of r²SCAN+rVV10's value. RPBE, without dispersion, has the opposite sign to r²SCAN+rVV10."}, {"quantity": "reaction energy", "definition": "The energy of the products apart less that of the reactants apart. It's negative where the step releases energy. The surface after was relaxed from this path's end, and may not be in its lowest form.", "eV": {"r²SCAN+rVV10": 0.08, "HSE06-D3(BJ)": 0.21, "rev-vdW-DF2": 0.13, "RPBE": 0.56}, "agreement": "The slab's 3 methods with dispersion agree on the sign, and span 0.13 eV. RPBE, without dispersion, has the same sign as r²SCAN+rVV10."}, {"quantity": "reaction energy before anything leaves", "definition": "The energy of the path's end less that of the reactants apart.", "eV": {"r²SCAN+rVV10": -1.13, "HSE06-D3(BJ)": -0.91, "rev-vdW-DF2": -0.86, "RPBE": 0.6}, "agreement": "The slab's 3 methods with dispersion agree on the sign, and span 0.27 eV, or 24% of r²SCAN+rVV10's value. RPBE, without dispersion, has the opposite sign to r²SCAN+rVV10."}, {"quantity": "desorption energy of what leaves", "definition": "The energy of the products apart less that of the path's end. It includes the surface's relaxation afterwards, and no barrier to it was searched for.", "eV": {"r²SCAN+rVV10": 1.21, "HSE06-D3(BJ)": 1.12, "rev-vdW-DF2": 0.99, "RPBE": -0.04}, "agreement": "The slab's 3 methods with dispersion agree on the sign, and span 0.22 eV, or 18% of r²SCAN+rVV10's value. RPBE, without dispersion, has the opposite sign to r²SCAN+rVV10."}, {"quantity": "reaction energy once the surface has settled", "definition": "The same equation's energy, with the surface after in the lowest form that a separate search found for the ligand on that atom. It was relaxed by DFT, at a cutoff of 570 eV throughout, and no path to it was calculated. This record's doubts don't cover that form. In that form, 1 of the surface's own O has changed site. That state's energy includes this, on which the methods can differ much.", "eV": {"r²SCAN+rVV10": -0.77, "rev-vdW-DF2": -0.63, "RPBE": -0.06, "HSE06-D3(BJ)": -0.61, "ωB97M-V": -0.79}, "agreement": "The slab's 4 methods with dispersion agree on the sign, and span 0.18 eV, or 23% of r²SCAN+rVV10's value. RPBE, without dispersion, has the same sign as r²SCAN+rVV10."}], "rate_constants": {"about": "log₁₀ of rates in s⁻¹ over one saddle at one site, by harmonic transition-state theory. Each takes its method's energies, and r²SCAN+rVV10's quantum vibrations of the atoms that the zero-point terms cover, with those under 50 cm⁻¹ raised to that. The spread is that of the methods with dispersion. It isn't the whole error, since tunnelling, other paths, anharmonic motion and the other atoms' entropy are left out. None is given where a barrier is too low for the theory, or from a molecule that the method binds by under 3kT. They haven't been checked against measurements, and aren't rates of growth or etching.", "tables": [{"of": "From the adsorbed complex over saddle 2. The molecule can desorb instead, so this doesn't rank gases by how readily they react. The products lie above this saddle, so the whole step can be far slower.", "rates": [{"celsius": 150, "log10_per_second": {"r²SCAN+rVV10": 1.1, "HSE06-D3(BJ)": 0.6, "rev-vdW-DF2": -1.5, "RPBE": null}, "spread_in_decades": 2.6}, {"celsius": 250, "log10_per_second": {"r²SCAN+rVV10": 3.2, "HSE06-D3(BJ)": 2.8, "rev-vdW-DF2": 1.0, "RPBE": null}, "spread_in_decades": 2.2}, {"celsius": 350, "log10_per_second": {"r²SCAN+rVV10": 4.6, "HSE06-D3(BJ)": 4.2, "rev-vdW-DF2": 2.7, "RPBE": null}, "spread_in_decades": 1.9}]}, {"of": "Backwards from the path's end over saddle 2. The molecule can desorb instead, so this doesn't rank gases by how readily they react.", "rates": [{"celsius": 150, "log10_per_second": {"r²SCAN+rVV10": 0.3, "HSE06-D3(BJ)": -1.3, "rev-vdW-DF2": 0.4, "RPBE": null}, "spread_in_decades": 1.7}, {"celsius": 250, "log10_per_second": {"r²SCAN+rVV10": 2.7, "HSE06-D3(BJ)": 1.4, "rev-vdW-DF2": 2.8, "RPBE": null}, "spread_in_decades": 1.4}, {"celsius": 350, "log10_per_second": {"r²SCAN+rVV10": 4.3, "HSE06-D3(BJ)": 3.2, "rev-vdW-DF2": 4.4, "RPBE": null}, "spread_in_decades": 1.2}]}]}, "notes": ["Where two minima follow each other on the path, the saddle between them wasn't located. They can differ in conformation or in bonding.", "HSE06-D3(BJ)'s values are less sure, since the program warned of the adsorbed complex (gap may close)."], "states": {"about": "All of these are r²SCAN+rVV10's, unless a key names another method. An atom's number is its place in the cell, and a bonded neighbour is any atom within about 1.3 times the sum of the covalent radii, which at a saddle can be a mere contact. Energies count from the surface before the step, with any arriving gas far away. An imaginary wavenumber is from DFT's curvature along a direction that the optimiser's model gave, so its size is a lower limit. Stiff vibrations are the harmonic ones above 1300 cm⁻¹, of the atoms around the reacting bonds alone. Atoms' moments are Hirshfeld's. A slab's gap and edges are those of the whole thin slab at its k-points, surface states and underside included, so they aren't the material's own. Where a molecule has no bound empty level, its LUMO is a state of its box. The dipole is the whole cell's, and is positive where its positive end is on top.", "in_order": [{"state": "the surface before the step", "is": "a minimum", "lengths_Å": {"F144–Zn131": 1.94}, "bonded_neighbours_Å": {"Zn131": "F139 1.92, F144 1.94, F122 2.08, F107 2.23, O117 2.01", "F144": "Zn131 1.94, Zn133 1.94"}, "bader_charges_e": {"Zn131": 1.46, "F144": -0.74}, "gap_eV": {"r²SCAN+rVV10": 1.79, "HSE06-D3(BJ)": 3.08}, "band_edges_from_the_vacuum_eV": {"r²SCAN+rVV10": {"highest_filled": -7.93, "lowest_empty": -6.14}, "HSE06-D3(BJ)": {"highest_filled": -8.88, "lowest_empty": -5.8}}, "dipole_e_Å": -0.04}, {"state": "the arriving gas", "is": "a molecule of BC₆H₁₈N₃", "lengths_Å": {"B145–N155": 1.44}, "bonded_neighbours_Å": {"B145": "N155 1.44, N164 1.44, N146 1.44", "N155": "B145 1.44, C156 1.44, C157 1.44"}, "bader_charges_e": {"B145": 2.28, "N155": -1.51}, "homo_lumo_gap_eV": {"r²SCAN+rVV10": 4.55, "HSE06-D3(BJ)": 4.91}}, {"state": "the adsorbed complex", "is": "a minimum off the path, the lowest that was found with the gas whole, which may lie at another site", "energy_eV": -0.94, "lengths_Å": {"B145–N155": 1.44, "H152–F141": 2.19, "H153–Zn135": 2.88}, "bonded_neighbours_Å": {"Zn135": "O127 1.91, O119 2.06, F142 1.96, F137 1.97", "F141": "Zn130 1.95, Zn136 1.96", "B145": "N164 1.43, N155 1.44, N146 1.44", "H152": "C148 1.09", "H153": "C148 1.10", "N155": "B145 1.44, C157 1.45, C156 1.45"}, "bader_charges_e": {"Zn135": 1.4, "F141": -0.76, "B145": 2.28, "H152": 0.04, "H153": 0.01, "N155": -1.45, "sum over the atoms from the gas": 0.4}, "moments_muB": {"cell": 0.15, "Zn131": 0.0}, "gap_eV": {"r²SCAN+rVV10": 0.04, "HSE06-D3(BJ)": 0.07}, "dipole_e_Å": 0.96}, {"state": "the path's start", "is": "a minimum", "energy_eV": -0.75, "lengths_Å": {"N155–Zn131": 2.13, "B145–F144": 2.79, "B145–N155": 1.52, "F144–Zn131": 2.04}, "other_bonds_since_the_reactants": "F106–Zn133, F107–Zn136 and Zn131–N146 formed, and F106–Zn130, F107–Zn131 and F122–Zn131 parted"}, {"state": "saddle 1", "is": "a saddle", "energy_eV": -0.59, "lengths_Å": {"N155–Zn131": 2.09, "B145–F144": 1.95, "B145–N155": 1.55, "F144–Zn131": 2.4}, "angles_deg": {"B145–N155–Zn131": 85, "F144–Zn131–N155": 67, "N155–B145–F144": 90, "Zn131–F144–B145": 69}, "imaginary_wavenumber_per_cm": 77, "bonded_neighbours_Å": {"Zn131": "F139 2.03, O117 2.03, N155 2.09, N146 2.19", "F144": "Zn133 1.92", "B145": "N164 1.41, N146 1.53, N155 1.55", "N155": "C156 1.47, C157 1.48, B145 1.55, Zn131 2.09"}, "bader_charges_e": {"Zn131": 1.33, "F144": -0.78, "B145": 2.3, "N155": -1.41}, "gap_eV": {"r²SCAN+rVV10": 0.77, "HSE06-D3(BJ)": 1.76}, "dipole_e_Å": 0.91, "other_bonds_since_the_reactants": "F106–Zn133, F107–Zn136 and Zn131–N146 formed, and F106–Zn130 and F107–Zn131 parted"}, {"state": "intermediate 1", "is": "a minimum", "energy_eV": -0.88, "lengths_Å": {"N155–Zn131": 2.13, "B145–F144": 1.53, "B145–N155": 1.57, "F144–Zn131": 2.95}, "other_bonds_since_the_reactants": "Zn131–N146 formed"}, {"state": "intermediate 2", "is": "a minimum", "energy_eV": -0.5, "lengths_Å": {"N155–Zn131": 2.02, "B145–F144": 1.52, "B145–N155": 1.6, "F144–Zn131": 2.62}, "other_bonds_since_the_reactants": "F106–Zn133 and F107–Zn136 formed, and F106–Zn130 and F107–Zn131 parted"}, {"state": "saddle 2", "is": "a saddle", "energy_eV": -0.04, "lengths_Å": {"N155–Zn131": 1.92, "B145–F144": 1.43, "B145–N155": 2.26, "F144–Zn131": 2.77}, "angles_deg": {"B145–N155–Zn131": 104, "F144–Zn131–N155": 66, "N155–B145–F144": 88, "Zn131–F144–B145": 98}, "imaginary_wavenumber_per_cm": 219, "bonded_neighbours_Å": {"Zn131": "N155 1.92, O117 2.00, F122 2.12, F107 2.15", "F144": "B145 1.43, Zn133 2.08", "B145": "N164 1.43, N146 1.43, F144 1.43", "N155": "C157 1.46, C156 1.46, Zn131 1.92"}, "bader_charges_e": {"Zn131": 1.29, "F144": -0.86, "B145": 2.31, "N155": -1.12}, "gap_eV": {"r²SCAN+rVV10": 0.03, "HSE06-D3(BJ)": 0.29}, "dipole_e_Å": 0.94, "other_bonds_since_the_reactants": "F106–Zn133 and Zn112–F139 formed, and Zn131–F139 parted"}, {"state": "the path's end", "is": "a minimum", "energy_eV": -1.13, "lengths_Å": {"N155–Zn131": 1.94, "B145–F144": 1.42, "B145–N155": 4.2, "F144–Zn131": 2.71}, "bonded_neighbours_Å": {"Zn131": "O117 1.92, N155 1.94, F107 2.07, F122 2.07", "F144": "B145 1.42, Zn133 2.16", "B145": "N164 1.40, N146 1.40, F144 1.42", "N155": "C156 1.48, C157 1.48, Zn131 1.94, Zn136 2.03"}, "bader_charges_e": {"Zn131": 1.3, "F144": -0.86, "B145": 2.33, "N155": -1.16}, "gap_eV": {"r²SCAN+rVV10": 0.93, "HSE06-D3(BJ)": 1.99}, "dipole_e_Å": 1.35, "other_bonds_since_the_reactants": "F106–Zn133, Zn112–F139, Zn116–F139 and Zn136–N155 formed, and F106–Zn130, O120–Zn136 and Zn131–F139 parted"}, {"state": "the surface after the step", "is": "a minimum", "lengths_Å": {"N155–Zn131": 1.94}, "bonded_neighbours_Å": {"Zn131": "O117 1.92, N155 1.94, F107 2.03, F122 2.06", "N155": "C156 1.48, C157 1.48, Zn131 1.94, Zn136 2.03"}, "bader_charges_e": {"Zn131": 1.28, "N155": -1.16}, "gap_eV": {"r²SCAN+rVV10": 1.71, "HSE06-D3(BJ)": 2.94}, "band_edges_from_the_vacuum_eV": {"r²SCAN+rVV10": {"highest_filled": -6.72, "lowest_empty": -5.0}, "HSE06-D3(BJ)": {"highest_filled": -7.54, "lowest_empty": -4.59}}, "dipole_e_Å": 0.83, "other_bonds_since_the_reactants": "F106–Zn133, Zn112–F139, Zn116–F139 and Zn136–N155 formed, and F106–Zn130, O120–Zn136 and Zn131–F139 parted"}, {"state": "the leaving gas", "is": "a molecule of BC₄H₁₂N₂F", "lengths_Å": {"B145–F144": 1.36}, "stiff_vibrations_per_cm": [1367, 1496], "bonded_neighbours_Å": {"F144": "B145 1.36", "B145": "F144 1.36, N146 1.42, N164 1.42"}, "bader_charges_e": {"F144": -0.86, "B145": 2.35}, "homo_lumo_gap_eV": {"r²SCAN+rVV10": 4.84, "HSE06-D3(BJ)": 5.2}}]}, "structures": {"about": "Positions in Å of the reacting groups and the atoms that hold them, with the vacuum along +z. The minima and saddles are r²SCAN+rVV10's. The slab is periodic in its plane, so two bonded atoms may be printed a cell apart.", "the path's start": "F107 -1.47 4.09 15.62; O117 0.56 7.09 16.42; F122 2.22 4.36 17.00; Zn131 0.14 6.15 18.22; Zn133 2.08 8.31 17.42; Zn136 -1.44 2.80 17.31; F139 -1.26 4.72 17.87; F144 1.17 7.74 18.97; B145 0.07 5.92 20.78; N146 -1.05 6.60 20.03; C147 -1.23 8.05 20.22; C148 -2.35 5.91 20.15; H149 -0.31 8.51 20.58; H150 -2.05 8.27 20.91; H151 -1.48 8.53 19.27; H152 -2.24 4.84 20.02; H153 -3.03 6.27 19.38; H154 -2.81 6.11 21.13; N155 0.98 5.11 19.87; C156 2.44 5.34 19.99; C157 0.69 3.66 19.89; H158 2.90 4.68 20.72; H159 2.63 6.38 20.25; H160 2.91 5.14 19.03; H161 1.07 3.20 20.81; H162 1.18 3.17 19.05; H163 -0.38 3.48 19.83; N164 0.22 5.98 22.16; C165 -0.63 6.77 23.04; C166 1.26 5.31 22.92; H167 -1.46 7.21 22.50; H168 -0.06 7.57 23.51; H169 -1.04 6.13 23.83; H170 1.79 4.59 22.31; H171 1.98 6.03 23.32; H172 0.81 4.78 23.76", "saddle 1": "F107 -1.37 4.18 15.67; O117 0.60 7.15 16.46; F122 1.81 4.60 16.74; Zn131 0.25 5.90 18.02; Zn133 2.10 8.23 17.47; Zn136 -1.44 2.72 17.39; F139 -1.29 4.58 17.99; F144 1.70 7.43 19.17; B145 0.69 6.33 20.42; N146 -0.63 6.80 19.82; C147 -0.85 8.26 19.81; C148 -1.90 6.18 20.24; H149 0.09 8.79 19.71; H150 -1.35 8.60 20.73; H151 -1.50 8.52 18.99; H152 -1.89 5.10 20.16; H153 -2.71 6.54 19.59; H154 -2.16 6.46 21.27; N155 1.18 5.06 19.69; C156 2.62 4.79 19.53; C157 0.58 3.81 20.22; H158 3.07 4.42 20.46; H159 3.15 5.68 19.20; H160 2.74 3.99 18.80; H161 1.03 3.57 21.19; H162 0.78 2.99 19.53; H163 -0.49 3.90 20.35; N164 1.09 6.69 21.72; C165 0.32 7.56 22.59; C166 2.45 6.54 22.23; H167 -0.74 7.50 22.37; H168 0.64 8.60 22.53; H169 0.45 7.23 23.63; H170 3.10 6.07 21.50; H171 2.87 7.53 22.45; H172 2.46 5.96 23.16", "saddle 2": "F107 -0.82 4.93 15.79; O117 0.65 7.19 16.34; F122 1.88 4.50 16.55; Zn131 0.32 5.59 17.49; Zn133 1.99 8.25 17.38; Zn136 -1.51 2.52 17.58; F139 -1.80 4.38 17.91; F144 0.88 7.79 19.09; B145 0.80 7.14 20.36; N146 -0.53 7.08 20.87; C147 -1.66 7.49 20.07; C148 -0.93 6.40 22.08; H149 -1.35 8.17 19.28; H150 -2.40 8.02 20.68; H151 -2.18 6.62 19.62; H152 -0.09 5.88 22.54; H153 -1.71 5.65 21.86; H154 -1.36 7.10 22.81; N155 0.91 5.16 19.27; C156 2.29 4.70 19.32; C157 0.11 4.21 20.03; H158 2.65 4.71 20.35; H159 2.96 5.34 18.74; H160 2.40 3.66 18.96; H161 0.50 4.14 21.06; H162 0.16 3.19 19.61; H163 -0.93 4.51 20.07; N164 1.98 7.24 21.16; C165 1.98 7.51 22.58; C166 3.30 7.44 20.58; H167 0.97 7.71 22.94; H168 2.58 8.40 22.78; H169 2.40 6.68 23.16; H170 3.30 7.26 19.50; H171 3.64 8.47 20.75; H172 4.03 6.76 21.02", "the path's end": "F107 -0.93 4.90 15.87; O117 0.66 7.19 16.37; F122 1.90 4.49 16.86; Zn131 0.25 5.63 17.40; Zn133 2.10 8.29 17.30; Zn136 -1.03 2.85 18.07; F139 -2.62 3.77 17.42; F144 1.31 7.44 19.12; B145 1.67 7.94 20.40; N146 0.63 8.57 21.09; C147 -0.54 9.13 20.42; C148 0.61 8.76 22.52; H149 -0.46 9.03 19.34; H150 -0.64 10.19 20.64; H151 -1.46 8.63 20.75; H152 1.41 8.19 22.99; H153 -0.35 8.41 22.93; H154 0.72 9.81 22.80; N155 -0.27 4.53 18.91; C156 0.87 4.17 19.77; C157 -1.29 5.21 19.75; H158 1.32 5.05 20.25; H159 1.64 3.65 19.20; H160 0.54 3.50 20.57; H161 -0.87 6.11 20.21; H162 -1.63 4.55 20.55; H163 -2.15 5.49 19.14; N164 3.00 7.72 20.79; C165 3.70 8.58 21.72; C166 3.85 6.68 20.22; H167 3.10 9.44 21.98; H168 4.62 8.95 21.25; H169 3.99 8.05 22.64; H170 3.30 6.08 19.50; H171 4.70 7.13 19.70; H172 4.23 6.02 21.00"}, "notes_on_the_results": {"doubts": ["By saddle 1, F106–Zn130 parted too. The equation doesn't show that, and the energies include it.", "A lower electronic state turned up at intermediate 2, and was relaxed there. The path itself was followed in a higher one.", "In intermediate 1, intermediate 2, saddle 2 and the adsorbed complex the gap has closed, or nearly, so electrons have probably moved in a way that this functional and cell describe poorly.", "The single point of saddle 2 has a force of 0.10 eV/Å, where the run that made its structure had 0.02.", "This path leaves the surface 0.85 eV above its lowest form, so its reaction energy, and any rise to its products, overstate what the exchange has to cost."]}, "run_times": ["search for a molecule's low forms with the learned potential OrbMol-v2, 2 runs (20 to 28 atoms): 65 to 109 s each on 8 vCPUs (AMD EPYC).", "search for the step's paths with the learned potential PET-MAD and D3(BJ) (172 atoms): 12,918 s on 16 vCPUs (AMD EPYC).", "r²SCAN+rVV10 relaxation, with the learned potential PET-MAD choosing the steps, 17 runs (144 to 172 atoms): 44 to 609 s each on 16 vCPUs (AMD EPYC, Intel Xeon).", "r²SCAN+rVV10 single point, with a search for lower electronic states, 23 runs (144 to 172 atoms): 83 to 1,140 s each on 16 vCPUs (AMD EPYC, AMD EPYC 9755, Intel Xeon, Intel Xeon 6975P-C).", "r²SCAN+rVV10 relaxation of a molecule in the DFT code, with the learned potential PET-MAD choosing the steps, 3 runs (20 to 28 atoms): 55 to 71 s each on 8 vCPUs (AMD EPYC, Intel Xeon).", "r²SCAN+rVV10 single point of a molecule in the DFT code, with a search for lower electronic states, 4 runs (20 to 28 atoms): 45 to 111 s each on 8 vCPUs (AMD EPYC 9755).", "r²SCAN+rVV10 search for saddles and their ends in the DFT code, with the learned potential PET-MAD choosing the steps (172 atoms): 3,419 s on 16 vCPUs (Intel Xeon).", "rev-vdW-DF2 single point of a molecule in the DFT code, with a search for lower electronic states, 3 runs (20 to 28 atoms): 40 to 74 s each on 8 vCPUs (AMD EPYC 9755, Intel Xeon).", "RPBE single point of a molecule in the DFT code, with a search for lower electronic states, 3 runs (20 to 28 atoms): 26 to 37 s each on 8 vCPUs (AMD EPYC 9755, Intel Xeon).", "HSE06-D3(BJ) single point of a molecule in the DFT code, with a search for lower electronic states, 4 runs (20 to 28 atoms): 11 to 12 s each on one H100.", "rev-vdW-DF2 single point, with a search for lower electronic states, 3 runs (144 to 152 atoms): 48 to 88 s each on 16 vCPUs (AMD EPYC).", "RPBE single point, with a search for lower electronic states, 3 runs (144 to 152 atoms): 33 to 54 s each on 16 vCPUs (AMD EPYC).", "HSE06-D3(BJ) single point, with a search for lower electronic states (144 atoms): 15 s on one H100.", "rev-vdW-DF2 single points on 5 structures in the DFT code, with a search for lower electronic states (172 atoms): 1,082 s on 16 vCPUs (Intel Xeon).", "RPBE single points on 5 structures in the DFT code, with a search for lower electronic states (172 atoms): 743 s on 16 vCPUs (Intel Xeon).", "HSE06-D3(BJ) single points on 5 structures in the DFT code, with a search for lower electronic states (172 atoms): 115 s on one H100.", "r²SCAN+rVV10 force constants by finite differences in the DFT code, 6 runs (144 to 172 atoms): 546 to 8,415 s each on 16 vCPUs (AMD EPYC, Intel Xeon).", "r²SCAN+rVV10 force constants by finite differences in the DFT code, 2 runs (20 to 28 atoms): 186 to 1,006 s each on 8 vCPUs (AMD EPYC 9755).", "search for bound states with the learned potential PET-MAD and D3(BJ) (172 atoms): 721 s on 16 vCPUs (AMD EPYC).", "HSE06-D3(BJ) single point, with a search for lower electronic states, 2 runs (144 to 152 atoms): 15 to 22 s each on one H200.", "ωB97M-V single point, with a search for lower electronic states, 2 runs (144 to 152 atoms): 29 to 39 s each on one H200.", "search for low forms with the learned potential PET-MAD and D3(BJ) (152 atoms): 1,129 s on 16 vCPUs (AMD EPYC).", "r²SCAN+rVV10 relaxation of a molecule in the DFT code, with the learned potential OrbMol-v2 choosing the steps, 2 runs (20 to 28 atoms): 64 to 152 s each on 16 vCPUs (Intel Xeon).", "r²SCAN+rVV10 single point of a molecule in the DFT code, with a search for lower electronic states (28 atoms): 114 s on 16 vCPUs (Intel Xeon).", "rev-vdW-DF2 single point of a molecule in the DFT code, with a search for lower electronic states (28 atoms): 39 s on 16 vCPUs (AMD EPYC).", "RPBE single point of a molecule in the DFT code, with a search for lower electronic states (28 atoms): 28 s on 16 vCPUs (AMD EPYC 9755).", "ωB97M-V single point of a molecule in the DFT code, with a search for lower electronic states, 2 runs (20 to 28 atoms): 17 to 19 s each on one H100."]}